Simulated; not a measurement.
{"formula": "Bi2MnS4", "space_group": "Fd-3m", "property": "magnetic ordering temperature, exchange couplings and magnons", "method": {"name": "r²SCAN+rVV10 fit to collinear orders' energies, with a classical Monte Carlo", "program": "The DFT code and UppASD 6.0.2", "known_error": "On insulators in our tests, it came within a quarter of the measured ordering temperature for 8 of 17, and was mostly too high."}, "notes": ["The couplings are from the energies of collinear orders, with the relaxed crystal held. 9 runs were made, in cells of up to 28 atoms. The k-meshes have 16 to 27 points.", "The Curie–Weiss temperature is much rougher than an ordering temperature, and can have the wrong sign where couplings compete.", "A coupling's neighbours are the number of such pairs that an atom of its first site has, on average.", "With the same couplings, quantum spins S would have mean-field and Curie–Weiss temperatures (S + 1)/S times as large as these classical ones.", "For Cr, Mn, Fe and Ni, r²SCAN's couplings are about 1.2 to 2.2 times too strong (judging by Alaei et al., arXiv:2504.15764). Classical spins order too low, which partly hides that in the temperature.", "The values leave out spin–orbit coupling.", "The remaining notes are on the crystal's structure and ground state.", "Without spin–orbit coupling, the gap in r²SCAN+rVV10 of a compound of Pb, Bi or Po can be far wider than the real one, as it is in PbTe and Bi₂Te₃.", "With spin–orbit coupling a gap in r²SCAN+rVV10 is usually too narrow, so it needn't be nearer the real one than the gap without.", "r²SCAN+rVV10 can choose the wrong magnetic order, or give one to a crystal that really has none."], "caution": "Some of these results are doubtful; see the notes after them.", "values": {"neel_temperature_K": 43, "mean_field_temperature_K": 54, "curie_weiss_temperature_K": -143, "model_keeps_the_order": true, "magnon_bandwidth_meV": 6.3, "mean_spins_with_what_they_induce_μB": {"Mn": 5.0}, "chief_couplings": [{"pair": "Mn–Mn", "distance_Å": 4.86, "neighbours": 4, "spins": "opposed", "J_meV": -1.91}, {"pair": "Mn–Mn", "distance_Å": 7.94, "neighbours": 12, "spins": "parallel", "J_meV": -0.97}, {"pair": "Mn–Mn", "distance_Å": 9.31, "neighbours": 12, "spins": "opposed", "J_meV": -1.49}]}, "structure": {"origin_choice": 2, "cell": {"a": 11.227}, "sites": [["Bi", "16c", 0, 0, 0], ["Mn", "8b", 0.375, 0.375, 0.375], ["S", "32e", 0.2505, 0.2505, 0.2505]], "relaxed_in": "r²SCAN+rVV10", "starting_structure": "a calculated one from the Alexandria database"}, "ground_state": {"method": "r²SCAN+rVV10", "program": "dft", "energy_above_hull_meV_per_atom": 49, "magnetic_order": "antiferromagnetic"}, "notes_on_the_results": {"notes": ["They are fitted to E = −Σ J e·e over pairs of unit vectors, so a positive J favours parallel spins. There are 3 couplings, out to 9.3 Å, which take in those of longer bonds. The fit misses the energies by 0.46 meV per spin, where those energies span 26 meV per spin. So large a misfit could hide weak couplings that matter, so the results are rough.", "All of one atom's couplings add up to: Mn +13.9 meV. In such a sum each counts as positive where it favours this order. In the model, parallel spins lie 25 meV per spin above this order, with the structure held.", "In the model this order is stable against every small turn, so no spiral, canting or other order lies lower.", "The order's stiffness depends on distant couplings, which stand in for all longer ones, so the Monte Carlo's figure is rough. Couplings that oppose this order cancel 46% of those that favour it. The Monte Carlo's figure is sensitive to errors in that share.", "The magnons are from linear spin-wave theory without anisotropy, and long waves travel at 5.6 km/s. But the long waves depend too much on distant couplings for that to be given as a value.", "The remaining notes are on the crystal's structure and ground state.", "Another structure of this formula, one built by analogy with a form of MnSb₂S₄, in space group C2/m, lies 49 meV per atom below the crystal."]}, "run_times": {"this_property": ["r²SCAN+rVV10 single point, 2 runs (14 atoms, 3×3×3 k-mesh, spin-polarised): 10 to 13 s each on 4 vCPUs (AMD EPYC).", "r²SCAN+rVV10 single point, 7 runs (28 atoms, spin-polarised): from 6 s (16 k-points) to 14 s (18 k-points) on 16 vCPUs (AMD EPYC), summing to 64 s.", "UppASD, classical Heisenberg Monte Carlo temperature scan with the model's ground state and spin waves (2 spins and 28 couplings per cell, supercells of some thousands of spins): 25 s on 16 vCPUs (AMD EPYC).", "Together these used 25 vCPU-minutes."]}}